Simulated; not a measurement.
{"formula": "K2PdBi2", "space_group": "Cmcm", "property": "electric field gradients and quadrupole couplings", "method": {"name": "r²SCAN+rVV10", "program": "dft", "known_error": "In our tests on 74 crystals, 83 quadrupole couplings of various elements lay typically 10% from the measured ones, and within 25% four times in five, though small ones can be far off."}, "notes": ["The gradients are for atoms at rest. Vzz is the tensor's principal value of largest size. A coupling is the size of eQVzz/h, for the isotope's tabulated quadrupole moment Q (Stone, IAEA, INDC(NDS)-0833, 2021, and for Bi arXiv:2503.19488). A site's number counts its element's sites in the structure's order. The gradients are calculated with harder PAW data than usual, which can change the gradients at elements other than Bi by about a tenth.", "Spin–orbit coupling is left out, which can move the gradients at and beside Bi. In our tests it moved some heavy elements' by next to nothing, and Bi's in Bi₂Se₃ by over half.", "The remaining notes are on the crystal's structure and ground state.", "Without spin–orbit coupling, the gap in r²SCAN+rVV10 of a compound of Pb, Bi or Po can be far wider than the real one, as it is in PbTe and Bi₂Te₃."], "values": {"sites": {"K1": {"Vzz_1e21_V_per_m2": 2.06, "asymmetry": 0.02, "isotope": "39K", "quadrupole_coupling_size_MHz": 3.01, "highest_NQR_line_MHz": 1.5}, "K2": {"Vzz_1e21_V_per_m2": 0.52, "asymmetry": 0.52, "isotope": "39K", "quadrupole_coupling_size_MHz": 0.759, "highest_NQR_line_MHz": 0.397}, "Pd": {"Vzz_1e21_V_per_m2": null}, "Bi": {"Vzz_1e21_V_per_m2": 55.9, "asymmetry": 0.06, "Vzz_axis": "at 70° to its shortest bond (to Pd)", "isotope": "209Bi", "quadrupole_coupling_size_MHz": 570, "highest_NQR_line_MHz": 95.0}}}, "structure": {"cell": {"a": 7.07, "b": 14.648, "c": 6.439}, "sites": [["K", "4c", 0, 0.19, 0.25], ["K", "4c", 0, 0.5989, 0.25], ["Pd", "4a", 0, 0, 0], ["Bi", "8g", 0.2113, 0.8877, 0.25]], "relaxed_in": "r²SCAN+rVV10", "starting_structure": "a calculated one, made by putting other elements into a structure from the Materials Project or the Crystallography Open Database and relaxing it with the learned potential PET-OMat"}, "ground_state": {"method": "r²SCAN+rVV10", "program": "dft", "energy_above_hull_meV_per_atom": 0, "magnetic_order": "none"}, "notes_on_the_results": {"notes": ["In 10²¹ V/m², Vzz comes out as −2.9 (asymmetry 0.47) at Pd. That isn't given as a value, since it's what is left of large parts that cancel, on which our codes have disagreed.", "Among the atoms of Bi, Vzz lies along 2 different directions.", "By Löwdin's projections, Bi's p orbital along the axis of Vzz holds 1.04 electrons, and the two across it 1.37 each on average. These counts move charge from anions to cations, so they compare only between sites with like neighbours, and to about 0.03 electron. In our tests such counts followed large changes of a gradient, but not always those of about 10%."]}, "run_times": {"this_property": ["r²SCAN+rVV10 single point with electric field gradients (10 atoms, 120 k-points, 800 eV cutoff): 69 s on 4 vCPUs (Intel Xeon).", "r²SCAN+rVV10 single point (10 atoms, 120 k-points): 32 s on 4 vCPUs (Intel Xeon).", "Together these used 6.7 vCPU-minutes."]}}